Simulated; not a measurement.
{"formula": "CdZn4Se5", "space_group": "R3m", "property": "point defect", "of": {"defect": "Se vacancy", "site": ["Se", "3a", 0, 0, 0.6445]}, "method": {"name": "DD-RSH-CAM supercell at one k-point, with the atoms held where r²SCAN left them after a search in PBEsol, and corrected for its size", "program": "VASP 6.6.1, with our DFT code for the band gap and the permittivities, and pydefect 0.10.1 for the correction", "known_error": "Seven anion vacancies' levels were 0.2 eV from measured ones on average."}, "notes": ["The remaining notes are on the crystal's structure and ground state.", "The gap in r²SCAN is typically 20 to 30% too narrow, by our tests."], "caution": "The crystal's structure or ground state is in some doubt; see the notes after the results.", "structure": {"cell": {"a": 4.061, "c": 50.14}, "sites": [["Cd", "3a", 0, 0, 0], ["Zn", "3a", 0, 0, 0.1979], ["Zn", "3a", 0, 0, 0.4018], ["Zn", "3a", 0, 0, 0.5958], ["Zn", "3a", 0, 0, 0.7998], ["Se", "3a", 0, 0, 0.0526], ["Se", "3a", 0, 0, 0.2468], ["Se", "3a", 0, 0, 0.4507], ["Se", "3a", 0, 0, 0.6445], ["Se", "3a", 0, 0, 0.8487]], "relaxed_in": "r²SCAN", "starting_structure": "a calculated one from the Alexandria database"}, "values": {"host_band_gap_eV": 2.46, "stable_charges": [2, 0], "transition_levels": [{"charges": "+2/0", "above_valence_band_eV": 0.66, "below_conduction_band_eV": 1.8}]}, "ground_state": {"method": "r²SCAN", "program": "our DFT code", "energy_above_hull_meV_per_atom": 17, "magnetic_order": "none"}, "notes_on_the_results": {"notes": ["Charges from +2 to −2 were calculated, in a supercell of 70 atoms whose images lie 10.7 Å apart. There, at one mean-value k-point, away from Γ, VASP relaxed 16 defect structures with PBEsol, and then, with r²SCAN, the best at each charge that the defect held. A relaxation stops, often at its first step in the second functional, once it is predicted to gain under 4 meV more in the first or 8 meV in the second, and that gain is counted. One that runs out of steps may have up to 50 meV left. The size correction (after Kumagai and Oba) uses a static permittivity of 9.6 to 9.8 by axis. Of three sites it is on the one that is lowest at a charge of +2, by 0.25 and 0.40 eV in PBEsol. Its other charges were started only there, and on another site its levels may differ. Of the five sites that Se has, only three were calculated.", "VASP then ran DD-RSH-CAM on five of the defect's structures and on the perfect cell, with the atoms held. Those are the states that were stable in r²SCAN or might become so, and the hybrid hasn't tested any other charge. The valence-band top is the perfect cell's highest level, moved by r²SCAN's step from its k-point to the true top, and the gap of 2.5 eV is DD-RSH-CAM's by our DFT code. DD-RSH-CAM's share of exact exchange falls from 100% at short range to 15% at long range, which is the inverse of the crystal's electronic permittivity, and is half way between at 0.4 Å.", "As the Fermi level rises through the gap, the defect's charge goes from +2 to 0. (+2/0) lies 0.66 eV above the valence-band top and 1.80 eV below the conduction-band bottom. It takes more than one electron at once (negative U), and there the charge +1 lies 0.39 eV higher. No negative state was found to be stable in the gap (though the crossing (0/−1) lies only 0.32 eV inside the conduction band).", "Counting from the valence-band top, the study from r²SCAN's energies, in HSE06's gap of 1.9 eV, has (+2/0) at 0.28 eV. That puts (+2/0) 1.62 eV below HSE06's conduction-band bottom.", "At a charge of +2, its nearest Zn (at first 2.44 Å away) moves about 0.6 Å outwards, and its 3 nearest Cd (at first 2.59 Å away) move about 0.45 Å outwards. At a charge of 0, its nearest Zn (at first 2.44 Å away) moves about 0.5 Å outwards, and its 3 nearest Cd (at first 2.59 Å away) move about 0.6 Å inwards.", "The remaining notes are on the crystal's structure and ground state.", "Another structure of this formula, one from the Materials Project in space group I-4m2, lies 8 meV per atom below the crystal."]}, "run_times": {"this_property": ["Our DFT code, r²SCAN DFPT permittivity and Born charges with their ground state (10 atoms, 121 k-points, further k-points of its own for the field's response): 62 s on 16 vCPUs (AMD EPYC).", "Our DFT code, RPA@r²SCAN dielectric matrix at one q-point with its ground state (10 atoms, 4 k-points, 996 empty bands, 150 eV screening cutoff): 33 s on 16 vCPUs (Intel Xeon).", "Our DFT code, DD-RSH-CAM single point (10 atoms, 100 k-points): 91 s on 16 vCPUs (AMD EPYC).", "Our DFT code, r²SCAN single point (10 atoms, 49 k-points): 9 s on 4 vCPUs (AMD EPYC).", "Our DFT code, HSE06 single point (10 atoms, 100 k-points): 84 s on 16 vCPUs (AMD EPYC).", "Our DFT code, r²SCAN single point with band energies (10 atoms, 100 k-points, bands at 4 k-points): 11 s on 4 vCPUs (AMD EPYC).", "Our DFT code, r²SCAN DFPT Γ-point phonons, permittivity and Born charges with their ground state (10 atoms, 121 k-points, further k-points of its own for the field's response): 79 s on 16 vCPUs (AMD EPYC).", "pydefect, finite-size charge corrections, 20 runs: 2 to 4 s each on 4 vCPUs, summing to 48 s.", "Its runs, timed or not, include those on the perfect crystal, and the semilocal search for the defect's structures."]}}